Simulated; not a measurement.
{"formula": "Y2SiO5", "space_group": "C2/c", "property": "surface energy and band edges", "of": {"face": "(0 0 1)", "termination": "Y, with O at 0.24 Å and O at 0.60 Å beneath it as cut"}, "method": {"name": "r²SCAN on a slab, with HSE06 for the band edges that are marked so", "program": "dft", "known_error": "In our tests on ten faces, ionisation energies were on average 0.4 eV off in HSE06 and 0.8 in r²SCAN, and up to 1.1 and 1.7 too low (MgO), and seven faces' affinities 0.3 and 0.4 eV off on average, and up to 0.9 and 1.2; the surface energy is untested."}, "notes": ["The band edges are the crystal's own, and leave out the face's states in the gap.", "The cut breaks 16.5 Y–O (2.21 to 2.34 Å) bonds per nm², for the two new faces together.", "The slab is bare and stoichiometric. A learned potential (PET-OMat) chose its cut and starting positions, from which r²SCAN relaxed it, with its middle held. A reconstruction may have been missed.", "The remaining notes are on the crystal's structure and ground state.", "The gap in r²SCAN is typically 20 to 30% too narrow, by our tests."], "values": {"surface_energy_J_per_m2": 1.37, "ionisation_energy_eV": 5.87, "electron_affinity_eV": 0.4, "ionisation_energy_hse06_eV": 6.59, "electron_affinity_hse06_eV": 0.07, "gap_at_face_eV": 4.63, "filled_surface_states_above_valence_top_eV": 0.17, "empty_surface_states_below_conduction_bottom_eV": 0.66, "tensile_surface_stress_averaged_over_directions_N_per_m": 0.0, "outer_atoms_move_out_from_slab_middle_A": {"Y": -0.42}}, "structure": {"cell": {"a": 14.434, "b": 6.736, "c": 10.424, "beta": 122.21}, "sites": [["Y", "8f", 0.0366, 0.2446, 0.4652], ["Y", "8f", 0.1415, 0.1237, 0.8351], ["Si", "8f", 0.1814, 0.4094, 0.3076], ["O", "8f", 0.0179, 0.0955, 0.8976], ["O", "8f", 0.0896, 0.4984, 0.1419], ["O", "8f", 0.1191, 0.2131, 0.3203], ["O", "8f", 0.2037, 0.1465, 0.6752], ["O", "8f", 0.2005, 0.4322, 0.9375]], "relaxed_in": "r²SCAN", "starting_structure": "a measured one from the Crystallography Open Database", "slab": {"atoms": 96, "thickness_A": 26.5, "surface_cell": {"a": 6.74, "b": 7.96, "gamma": 115.0}}}, "ground_state": {"method": "r²SCAN", "program": "dft", "energy_above_hull_meV_per_atom": 0, "magnetic_order": "none"}, "run_times": {"this_property": ["The learned potential PET-OMat, first guess at the structure, which DFT may not use (32 atoms): 9 s on 4 vCPUs (AMD EPYC).", "The learned potential PET-OMat, screening and relaxations of candidate slabs, 3 runs (at most 128 atoms): from 2.5 min (1 face) to 12 min (14 faces) on 16 vCPUs (Intel Xeon), summing to 18 min.", "r²SCAN relaxation in a fixed cell, 6 runs (cell with vacuum): from 4.3 min (64 atoms, 9 k-points, 7 steps) to 11 min (128 atoms, 6 k-points, 9 steps) on 16 vCPUs, summing to 45 min.", "r²SCAN single point, 10 runs: from 14 s (64 atoms, 4 k-points, cell with vacuum) to 2.2 min (128 atoms, 6 k-points, cell with vacuum) on 16 vCPUs, summing to 8.3 min.", "r²SCAN single point, 2 runs (32 atoms): 22 s (3×3×3 k-mesh) and 33 s (30 k-points) on 4 vCPUs (Intel Xeon).", "r²SCAN single point with band energies, 3 runs (cell with vacuum): from 3.5 min (96 atoms, 9 k-points, bands at 20 k-points) to 4.5 min (96 atoms, 9 k-points, bands at 17 k-points) on 16 vCPUs, summing to 12 min.", "r²SCAN single point with band energies, 2 runs (32 atoms, bands at 1 k-point): 23 s (16 k-points) and 25 s (18 k-points) on 4 vCPUs (Intel Xeon).", "HSE06 single point with band energies (32 atoms, 16 k-points, bands at 1 k-point): 97 s on 16 vCPUs (AMD EPYC).", "HSE06 single point (96 atoms, 2 k-points, cell with vacuum): 6.3 min on 32 vCPUs (AMD EPYC).", "HSE06 single point, 2 runs (64 atoms, 4 k-points, cell with vacuum): 10 to 37 min each on 16 vCPUs.", "Together these used 39 vCPU-hours.", "These runs were for 3 cuts of its faces together."]}}